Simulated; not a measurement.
{"formula": "TlHS4", "space_group": "P-1", "property": "refractive index and optical absorption", "method": {"name": "r²SCAN+rVV10 by independent particles, moved to HSE06's gap, without excitons, local fields, phonons or spin–orbit coupling", "program": "dft", "known_error": "In our tests on 54 crystals with direct gaps over 1.2 eV, it missed the refractive index measured below the gap by 3% on average, while Abbe numbers were about a quarter too high, and absorption near the edge was often only half the measured."}, "notes": ["Local fields would lower the index and the absorption most for light polarised perpendicular to its layers. In our tests on four layered semiconductors, that index less the one within the layers was 0.2 to 0.6 too high, so a large birefringence may be half the real one, and a small one many times too small or of the wrong sign. If p, d or f levels of Tl form a band edge, spin–orbit coupling mixes them, which can brighten a weak or forbidden transition, though not one that parity forbids, and can shrink the spread between polarisations.", "The onsets share the error of HSE06's gap. In our tests on 150 semiconductors to which it gave 1 to 4 eV, HSE06 missed the measured gap by 0.3 eV on average, and was up to about 1 eV too narrow in ionic ones.", "Coordinates of k are in the reciprocal axes of the conventional cell.", "The remaining notes are on the crystal's structure and ground state.", "The gap in r²SCAN+rVV10 is typically 20 to 30% too narrow, by our tests."], "caution": "The crystal's structure or ground state is in some doubt; see the notes after the results.", "values": {"refractive_index_at_long_wavelengths": 2.32, "electronic_permittivity": 5.4, "refractive_index_at_589_nm": 2.5, "refractive_index_at_589_nm_by_polarisation": {"at 48° from a": 2.27, "at 39° from b": 2.46, "at 39° from c": 2.76}, "birefringence_at_long_wavelengths": 0.345, "birefringence_at_589_nm": 0.493, "abbe_number": null, "onset_of_direct_absorption_at_1_per_μm_eV": 2.72, "onset_above_band_gap_eV": 0.27, "onset_of_direct_absorption_at_10_per_μm_eV": 2.9, "direct_absorption_at_589_nm_per_μm": 0, "efficiency_of_an_ideal_solar_cell_0.5_μm_thick_by_direct_absorption_percent": 7.5}, "structure": {"cell": {"a": 5.842, "b": 6.462, "c": 9.324, "alpha": 79.46, "beta": 77.22, "gamma": 57.38}, "sites": [["Tl", "2i", 0.2651, 0.274, 0.2931], ["H", "2i", 0.0992, 0.8444, 0.142], ["S", "2i", 0.1781, 0.1652, 0.6396], ["S", "2i", 0.3116, 0.8676, 0.0606], ["S", "2i", 0.4119, 0.3198, 0.6265], ["S", "2i", 0.3812, 0.4268, 0.828]], "relaxed_in": "r²SCAN+rVV10", "starting_structure": "a calculated one from the Alexandria database"}, "ground_state": {"method": "r²SCAN+rVV10", "program": "dft", "energy_above_hull_meV_per_atom": 49, "magnetic_order": "none"}, "notes_on_the_results": {"notes": ["Every transition is moved up by 0.69 eV, which makes the least direct gap 2.72 eV, as in HSE06. The band gap in HSE06 is 2.45 eV, and without phonons nothing is absorbed between the two.", "The transition across r²SCAN+rVV10's least direct gap, at a point near k = (−0.03, 0.46, 0.11), is weak: its Kane energy 2|p|²/m is 0.83 eV, as a mean over polarisations. The first transition at that point whose mean Kane energy is 1 eV or more lies 2.16 eV higher.", "Some polarisation reaches 1 per μm at 2.72 eV, and at 2.82 eV all of them do, a spread of 0.10 eV. The first polarisation lies at 35° from a and the last at 50° from a, 83° apart.", "Up to 10 eV, the mean ε₂, smoothed by 0.1 eV, has peaks of 2.4 at 3.0 eV, 7.2 at 5.6 eV and 5.0 at 8.9 eV.", "The mean index rises by 0.2183 from 656 to 486 nm, for an Abbe number of 6.9, which doesn't count, since the crystal absorbs at or near those wavelengths.", "Sunlight (AM1.5G) offers 6.8 mA/cm² above the band gap of 2.45 eV, of which a film 500 nm thick on a mirror, with no reflection at its front, absorbs 3.8 by direct transitions. With only the radiative loss of a perfect absorber with that gap, a film's efficiency would be 7.5%.", "The remaining notes are on the crystal's structure and ground state.", "The crystal's relaxation moved far from the starting structure."]}, "run_times": {"this_property": ["HSE06 single point with band energies (12 atoms, 40 k-points, bands at 11 k-points): 22 s on 16 vCPUs (Intel Xeon).", "r²SCAN+rVV10 single point with independent-particle optics (12 atoms, 75 k-points, 92 bands, k·p interpolation between the k-points): 19 s on 16 vCPUs (Intel Xeon).", "r²SCAN+rVV10 single point with independent-particle optics (12 atoms, 75 k-points, 1 k-point for the optics, 21 empty bands): 10 s on 16 vCPUs (AMD EPYC).", "Together these used 14 vCPU-minutes."]}}